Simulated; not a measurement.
{"subject": "Segregation of B to the coincidence interface of Rh(111) with O-terminated α-quartz SiO2(0001)", "series": ["Guests at the coincidence interface of Rh(111) with O-terminated α-quartz SiO2(0001), in which the guest changes", "B at the interfaces of Rh (fcc), in which the other material or the faces that meet changes"], "method": "Plane-wave PAW r²SCAN, at a cutoff of 540 eV, with no spin–orbit coupling, zero-point energy or entropy. The periodic cell has 160 sites and one guest for every 0.81 nm² of the interface, 9.7 Å from its images. Its size is fixed, and its second interface, whose atoms are held, is 14.8 Å away across the Rh. The learned potential PET-MAD proposed forms at the interface from 100 starts, and from more in a second search. r²SCAN relaxed 10 of those forms, mostly the likeliest to be lowest. The perfect crystal, in a cell of 108 sites, was searched likewise. The starts had the guest both on sites and in holes, and an atom that it replaces goes to the perfect crystal. One of the forms at the interface came instead from our search for this guest's hops. One of the starts at the interface came from no potential, and had the guest on the wire's outermost site. A guest beside a vacancy wasn't tried, and a large one may lie lower there. Nor was it tried on the sites of the SiO2 or inside that, where it may lie lower. Relaxations ran to 0.015 eV/Å, looser than the program's default, on 6 k-points with a Gaussian smearing of 0.25 eV. Each energy is a single point on 28 k-points, at a smearing of 0.15 eV, with a search for lower electronic states, extrapolated to no smearing. In those the program solves a few k-points and interpolates to the rest, which isn't its default, and the search's trials take a coarser mesh. The other cells' meshes are about as dense. The other methods are such single points on r²SCAN's lowest structures, scaled to their own volume of Rh: PBEsol (510 eV, lengths × 0.9943) and RPBE (510 eV, lengths × 1.0142). Neighbours are an element's atoms up to 1.25 times as far as its nearest. A segregation energy is a form's energy less that of the guest's lowest form in the perfect crystal, so a negative one means that the interface binds it. Whether the guest would dissolve or precipitate isn't tested.", "known_errors": "In our tests on 6 cases at interfaces, twice the area moved the lowest segregation energy by 0.04 eV on average (8% of the mean size, and at most 0.11 eV), and the change in the work of separation by 0.07 eV on average (8% of the mean size, and at most 0.18 eV). Harder searches on other potentials found a form over 0.05 eV lower, in the bulk or at the interface, in none of 20 random cases, and on the faces in 4 of 20. None of those tests had a compound wire or SiO2. ", "lab_check": "Too few measurements could be compared to pass or fail our segregation energies at interfaces. Against the only one, a loosely measured enthalpy at Al's interface with Al₂O₃, r²SCAN bound the guest too weakly, by 57% of the measured size.", "clean_interface": {"method": "r²SCAN", "surface_cells_of_wire_and_partner": [13, 4], "angle_between_their_shortest_lattice_vectors_deg": 13.9, "wire_strain_percent": 0, "partner_principal_strains_percent": [-1.5, -1.5], "wire_thickness_A": 14.8, "partner_thickness_A": 11.1, "wire_atoms_in_a_full_layer": 13, "wire_atoms_added_at_the_interface": 1, "wires_outer_layers": [{"atoms": 1, "spacing_from_the_partners_first_layer_A": -0.61}, {"atoms": 13, "spacing_from_the_partners_first_layer_A": 1.71}], "pairs_across_the_interface": {"Rh-O": {"shortest_A": 1.97, "within_2.5_A": {"pairs_per_nm2": 20.9, "mean_A": 2.13}}, "Rh-Si": {"shortest_A": 2.73, "within_3.04_A": {"pairs_per_nm2": 3.7, "mean_A": 2.9}}}, "parted_face": "The faces keep the interface's own arrangement or number of atoms, so they aren't both perfect.", "work_of_adhesion_against_a_perfect_face_J_m2": 3.69, "work_of_parting_one_layer_within_the_wire_J_m2": 4.72, "bonds_that_the_partners_bare_face_formed_A": {"O-O": [1.61, 1.61, 1.61, 1.61]}, "found_by": "learned potentials' searches over translations and the number of the wire's atoms, with the lowest forms relaxed in r²SCAN. The orientation and termination were chosen, and the interface was kept sharp."}, "doubts": ["Some of these results are doubtful; see the notes after them."], "in_the_perfect_crystal": [{"form": "interstitial", "r²SCAN": {"nearest_site_of_the_clean_cell_A": 1.9, "guest_to_neighbours_A": {"Rh": [2.03, 2.03, 2.03, 2.03, 2.03, 2.03]}, "guest_Voronoi_volume_A3": 8.3, "largest_move_of_the_host_A": 0.13, "guest_Bader_charge_e": 0.31}}, {"form": "in place of Rh", "r²SCAN": {"site_without_the_guest": {"neighbours": "12 Rh at a mean 2.69 Å", "Voronoi_volume_A3": 13.7}, "guest_off_that_site_A": 1.3, "guest_to_neighbours_A": {"Rh": [2.03, 2.03, 2.03, 2.03, 2.5]}, "guest_Voronoi_volume_A3": 12.1, "largest_move_of_the_host_A": 0.06, "guest_Bader_charge_e": 0.33, "above_the_lowest_eV": 1.23}}], "at_the_interface": [{"form": "in place of Rh, 1.4 Å from the plane, towards the SiO2", "such_places_per_nm2": 1.23, "r²SCAN": {"site_without_the_guest": {"neighbours": "4 O at a mean 2.05 Å and 1 Rh at a mean 2.46 Å", "Voronoi_volume_A3": 12.4}, "guest_off_that_site_A": 0.58, "guest_to_neighbours_A": {"O": [1.35, 1.37, 1.41]}, "guest_Voronoi_volume_A3": 7.6, "largest_move_of_the_host_A": 1.35, "guest_Bader_charge_e": 2.43, "segregation_energy_eV": -3.12}}, {"form": "interstitial, 0.8 Å from the plane, towards the SiO2", "such_places_per_nm2": 1.23, "r²SCAN": {"nearest_site_of_the_clean_cell_A": 1.22, "guest_to_neighbours_A": {"O": [1.35, 1.37]}, "guest_Voronoi_volume_A3": 9.7, "largest_move_of_the_host_A": 1.15, "guest_Bader_charge_e": 1.86, "segregation_energy_eV": -2.16}}, {"form": "interstitial, 0.8 Å from the plane, towards the SiO2", "such_places_per_nm2": 1.23, "r²SCAN": {"nearest_site_of_the_clean_cell_A": 0.96, "guest_to_neighbours_A": {"O": [1.34, 1.4]}, "guest_Voronoi_volume_A3": 9.4, "largest_move_of_the_host_A": 0.88, "guest_Bader_charge_e": 1.73, "segregation_energy_eV": -2.01}}, {"form": "interstitial, 0.8 Å from the plane, towards the SiO2", "such_places_per_nm2": 1.23, "r²SCAN": {"nearest_site_of_the_clean_cell_A": 1.39, "guest_to_neighbours_A": {"O": [1.36, 1.4]}, "guest_Voronoi_volume_A3": 9.4, "largest_move_of_the_host_A": 0.92, "guest_Bader_charge_e": 1.79, "segregation_energy_eV": -1.91}}, {"form": "interstitial, 0.8 Å from the plane, towards the SiO2", "such_places_per_nm2": 1.23, "r²SCAN": {"nearest_site_of_the_clean_cell_A": 1.32, "guest_to_neighbours_A": {"O": [1.38, 1.42]}, "guest_Voronoi_volume_A3": 9.9, "largest_move_of_the_host_A": 0.76, "guest_Bader_charge_e": 1.74, "segregation_energy_eV": -1.81}}, {"form": "interstitial, 0.7 Å from the plane, towards the SiO2", "such_places_per_nm2": 1.23, "r²SCAN": {"nearest_site_of_the_clean_cell_A": 1.38, "guest_to_neighbours_A": {"O": [1.36, 1.39]}, "guest_Voronoi_volume_A3": 9.0, "largest_move_of_the_host_A": 0.9, "guest_Bader_charge_e": 1.8, "segregation_energy_eV": -1.72}}, {"form": "off its site, 0.6 Å from the plane, towards the SiO2, with one Rh site (the tightest) left empty 1.6 Å away", "such_places_per_nm2": 1.23, "r²SCAN": {"site_without_the_guest": {"neighbours": "2 O at a mean 2.09 Å and 9 Rh at a mean 2.76 Å", "Voronoi_volume_A3": 13.0}, "guest_off_that_site_A": 1.62, "guest_to_neighbours_A": {"O": [1.38, 1.39]}, "guest_Voronoi_volume_A3": 10.8, "largest_move_of_the_host_A": 0.97, "guest_Bader_charge_e": 1.72, "segregation_energy_eV": -1.35}}], "lowest_form": {"segregation_energy_eV": {"r²SCAN": -3.12, "PBEsol": -3.16, "RPBE": -3.28}, "agreement": "The methods agree on the sign. In r²SCAN, PBEsol and RPBE the interface binds the guest. They span 0.16 eV, or 5% of the largest."}, "cohesion": {"method": "The cell is parted between its two materials by 13 Å of vacuum, with a dipole correction, and relaxed. The change in the work of separation is the guest's energy on the faces less that in its lowest form at the interface (Rice and Wang's measure), so a positive one strengthens it and a negative one embrittles it. This is ideal brittle parting, with no plasticity, and it matters only as far as the guest gathers there. r²SCAN relaxed 4 of the potential's forms on the faces. The two materials stay joined at the cell's second interface.", "lab_check": "This sort missed its lab check, of the sign of a guest's effect on adhesion. With the guest in the lowest form that counted on either face, r²SCAN (in some cases r²SCAN+rVV10) had the right sign in 12 of 13 cases where it lowers a measured adhesion, and in 6 of 11 where it raises one (3 of 11 before we found values on oxides' faces unsound, and stopped counting them). With the guest kept on the wire's face those were 9 of 13 and 9 of 11. Most of the measurements are loose, and a bare face can be far more reactive than a real one.", "doubts": ["The bare oxygen-rich face is far more reactive than a real one, and the lowest way of pairing its oxygens wasn't searched for.", "Some of these results are doubtful; see the notes after them."], "with_the_guest_on_the_face_of_the_wire": {"form": "in place of Rh, 0.7 Å beneath the outermost plane of the face of Rh, which is only of adatoms, though open to the vacuum", "r²SCAN": {"site_without_the_guest": {"neighbours": "3 Rh at a mean 2.45 Å"}, "guest_off_that_site_A": 0.74, "guest_to_neighbours_A": {"Rh": [1.96, 1.96, 1.96]}, "largest_move_of_the_host_A": 0.03, "guest_Bader_charge_e": 0.39, "change_in_work_function_eV": 0.66, "segregation_energy_eV": -1.54}, "change_in_work_of_separation_eV_per_guest": {"r²SCAN": 1.58, "PBEsol": 1.4, "RPBE": 2.07}, "at_this_coverage": {"r²SCAN": {"J_m2": 0.31, "percent_of_the_clean_work": 7.8}}, "agreement": "The methods agree on the sign. In r²SCAN, PBEsol and RPBE it raises the work of this parting, which may not be the easiest. They span 0.67 eV, or 32% of the largest."}, "with_the_guest_on_the_face_of_the_other_material": "No value is given. That parting may be the easier one.", "notes_on_the_results": {"doubts": ["A form on the faces that relaxed about 0.2 eV lower isn't counted, since in it the guest and another defect lie apart.", "In r²SCAN, on the faces, the cell without the guest is magnetic, which may be an artefact.", "So its faces are metastable, and the value of a guest that disturbs them is unsure by up to about 3.2 eV.", "The clean cell has one extra Rh atom in a pocket of the oxide, which the cut leaves as a loosely bound adatom. "]}}, "structure": {"about": "The lowest form at the interface, relaxed in r²SCAN, in Å, from the guest outwards. The interface is normal to z.", "cell": [[9.406, 2.327, 0.0], [-6.718, 6.982, 0.0], [1.248, 0.172, 25.909]], "atoms": "B 0.00 0.00 0.00; O 1.27 -0.34 0.34; O -1.15 -0.72 0.16; O -0.13 1.30 -0.52; Si -0.49 2.67 0.37; Rh 0.57 -0.75 -2.64; Si -1.52 -2.30 0.53; O -1.55 2.05 1.39; Si 2.62 -1.24 0.52; Rh -0.77 1.53 -2.58; O -0.26 -2.77 1.40; O 1.64 1.16 2.74; Rh -2.11 -0.73 -2.59; O 0.83 3.12 1.16; O 0.51 -1.08 3.35; Si 0.88 -2.40 2.48; Rh 1.91 1.58 -2.57; O 2.84 -2.00 -0.88; O 2.31 -2.22 1.75; O -1.83 -3.08 -0.85; Si 2.00 2.62 2.16; O -0.90 3.78 -0.72; Si -2.91 1.69 2.19; O -2.96 0.17 2.75; O -2.85 -2.50 1.39; Rh -0.77 -3.03 -2.57; O 3.99 -0.49 0.93; Si 1.04 0.32 3.99; Rh 3.27 -0.74 -2.52; O -4.19 0.21 -0.75; Rh 1.93 -3.06 -2.51; O 3.38 2.50 1.33; Rh -3.48 1.52 -2.46; Rh 0.53 3.91 -2.52; O -4.14 1.95 1.19; Rh -0.80 0.03 -4.73; O -0.20 1.11 4.67; Rh 1.92 0.04 -4.72; O 1.07 -3.68 3.40; O -2.90 2.68 3.45; Rh 0.55 -2.31 -4.70; Si -5.15 1.07 0.28; Rh 0.54 2.38 -4.70; O 2.04 3.63 3.41; Si -3.71 -0.70 3.90; Rh -4.84 -0.74 -2.46; O 2.20 0.13 5.10; Si 5.16 -0.65 2.05; Rh -2.16 2.35 -4.62; Rh -2.15 -2.28 -4.73; O -1.29 -3.37 4.46; O -2.64 -1.19 5.00; Rh -3.50 0.04 -4.70; O 4.91 0.37 3.27; Rh 4.61 -3.10 -2.47; O 3.45 -2.07 4.63; Rh 3.26 -2.31 -4.67; Rh 3.24 2.38 -4.66; Si -0.37 2.28 5.79; O 5.23 -2.15 2.68; O -1.04 3.57 5.05; Si -1.73 -2.36 5.65; Rh 4.59 0.05 -4.59; O -6.16 1.99 -0.57; Rh 5.98 -0.68 -2.49; O -0.46 -1.68 6.37; Si 3.04 -1.06 5.80; O -4.89 0.15 4.59; Si 4.58 -2.98 3.94; Rh -6.21 1.64 -2.52; Rh 0.53 0.83 -6.86; O 1.10 2.69 6.31; Rh -0.81 -1.50 -6.87; Rh -4.84 2.37 -4.64; Rh -2.16 0.84 -6.85; Rh 1.89 -1.49 -6.89; O -1.20 1.74 7.07; O 2.10 -1.78 6.87; O -3.60 1.34 6.42; Rh -0.82 3.16 -6.86; Rh 3.22 0.83 -6.87; Rh 1.88 3.16 -6.86; Si 0.64 -1.81 7.55; Rh -3.51 -1.50 -6.86; Rh 0.54 -3.83 -6.85; Rh 5.91 -2.28 -4.69; Si -5.08 0.98 5.95; O 4.35 -0.59 6.59; Rh -2.17 -3.82 -6.87; Si -2.62 1.34 7.70; Rh -3.51 3.16 -6.84; Rh 4.56 -1.50 -6.84; Si 2.05 2.83 7.60; O 3.58 2.54 7.15; Si -6.81 2.57 4.23; Rh -4.85 0.83 -6.86; O -6.09 2.20 5.63; O 0.48 -0.53 8.58; O -2.50 -0.05 8.58; O 0.59 -3.15 8.44; O 1.84 1.64 8.71; Rh 0.51 -0.71 -9.06; Rh -7.54 2.36 -4.67; Rh -0.84 1.62 -9.05; Rh -2.18 -0.71 -9.06; Rh 1.86 1.63 -9.06; Si 5.55 -1.13 7.56; O 1.69 4.19 8.37; Rh -0.84 -3.04 -9.06; Rh 3.21 -0.71 -9.06; O -3.35 2.41 8.74; O 6.90 -0.93 6.72; Rh 1.85 -3.04 -9.06; Rh -3.52 1.62 -9.05; Rh 0.51 3.94 -9.06; Rh -0.97 -0.51 10.05; O 5.38 -2.57 8.24; Rh -4.86 -0.70 -9.06; O 5.62 -0.05 8.81; Rh 1.68 -0.56 10.31; Rh 0.41 1.84 10.31; Rh 4.54 -3.04 -9.06; Rh 0.35 -2.89 10.36; Rh 5.89 -0.71 -9.05; Rh -2.28 1.90 10.43; Rh 3.06 1.82 10.33; Rh -3.68 -0.45 10.31; Rh -2.37 -2.83 10.33; Rh -6.21 1.62 -9.06; Rh 3.07 -2.81 10.34; Rh 4.34 -0.49 10.35; Rh -0.84 0.08 -11.23; Rh 1.69 4.19 10.32; Rh 1.84 0.07 -11.26; Rh 0.49 -2.25 -11.24; Rh 0.50 2.40 -11.24; Rh -4.96 1.83 10.32; Rh -2.19 -2.24 -11.27; Rh -2.19 2.41 -11.26; Rh -3.53 0.08 -11.27; Rh 3.18 -2.24 -11.24; Rh 5.72 -2.80 10.23; Rh 4.53 0.08 -11.22; Rh -4.88 2.41 -11.24; Rh -0.94 1.06 12.44; Rh 0.35 -1.27 12.45; Rh 1.73 1.04 12.51; Rh -2.29 -1.26 12.46; Rh 3.05 -1.28 12.43; Rh -6.22 0.07 -11.28; Rh 0.38 3.39 12.43; Rh 5.87 -2.25 -11.26; Rh -0.99 -3.59 12.45; Rh -3.64 1.04 12.50; Rh 1.71 -3.59 12.50; Rh -2.29 3.40 12.51; Rh 3.07 3.40 12.43; Rh 4.43 1.07 12.45; Rh -7.57 2.40 -11.25; Rh 5.75 -1.27 12.51"}, "notes_on_the_results": {"doubts": ["A form that counts at the interface moves three or more of the host's atoms by over 0.6 Å in this narrow cell, so its energy may depend on the coverage. "]}, "run_times": ["relaxations with the learned potential PET-MAD, which propose the guest's sites, 4 runs (108 to 160 atoms): 91 to 1,492 s each on 16 vCPUs (AMD EPYC, Intel Xeon, Intel Xeon 6975P-C).", "r²SCAN relaxation, 3 runs (108 to 109 atoms): 141 to 362 s each on 8 vCPUs (AMD EPYC).", "r²SCAN single point, with a search for lower electronic states, in the DFT code, 5 runs (108 to 161 atoms): 40 to 154 s each on one H100.", "r²SCAN single point, with a search for lower electronic states, in the DFT code, 2 runs (108 to 109 atoms): 387 to 510 s each on 16 vCPUs (AMD EPYC).", "PBEsol stresses of the perfect crystal, for its lattice, in the DFT code (1 atoms): 6 s on 16 vCPUs (AMD EPYC).", "PBEsol single point, with a search for lower electronic states, in the DFT code (109 atoms): 254 s on 16 vCPUs (AMD EPYC).", "PBEsol single point, with a search for lower electronic states, in the DFT code, 3 runs (108 to 160 atoms): 26 to 40 s each on one H200.", "RPBE stresses of the perfect crystal, for its lattice, in the DFT code (1 atoms): 5 s on 16 vCPUs (AMD EPYC).", "RPBE single point, with a search for lower electronic states, in the DFT code (109 atoms): 290 s on 16 vCPUs (Intel Xeon).", "RPBE single point, with a search for lower electronic states, in the DFT code, 5 runs (108 to 160 atoms): 22 to 65 s each on one H100.", "r²SCAN relaxation, 9 runs (160 to 161 atoms): 17 to 81 s each on one H100.", "r²SCAN relaxation, 13 runs (160 to 161 atoms): 430 to 953 s each on 16 vCPUs (AMD EPYC, Intel Xeon).", "r²SCAN single point, with a search for lower electronic states, in the DFT code, 6 runs (160 to 161 atoms): 58 to 65 s each on one H200.", "r²SCAN relaxation, 2 runs (160 atoms): 23 to 48 s each on one H200.", "PBEsol single point, with a search for lower electronic states, in the DFT code, 2 runs (160 atoms): 26 to 55 s each on one H100.", "r²SCAN relaxation, 4 runs (160 to 161 atoms): 1,455 to 4,512 s each on 32 vCPUs (AMD EPYC, Intel Xeon)."]}